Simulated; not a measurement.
{"material": "amorphous SiO₂/largely crystalline HfO₂ with an oxide layer of 75% Y and 25% Tl", "family": "dipole layers between amorphous silica and largely crystalline hafnia", "design": {"dopant": "Tl", "codopant": "Y", "share": 75}, "added_cations_1e14_per_cm2": {"Tl": 1.81, "Y": 5.44}, "method": "Learned potentials made this structure. NEP89 quenched the two films, and PET-MAD relaxed them, and then, with every mass set to 25 u, melted the middle of the stack at 5000 K, held it at 3200 K for 4.5 ps, cooled it to 1400 K in 9 ps and then to 100 K, and relaxed it. r²SCAN at 500 eV (PAW, Γ point, dipole correction) then relaxed it for up to 12 steps, towards 0.12 eV/Å. Atoms tagged 0 stayed where the potentials put them, and those tagged 2 moved as one body. The undoped stacks' and crystalline oxides' values were calculated beforehand in the DFT code, with the same PAW files. A threshold shift is the vacuum step of a blank, which is the same stack with a layer of HfO₂, less this stack's.", "check_against_measurements": "This method missed its check: for six elements, differences between mean shifts were 0.32 V off, where 0.25 was allowed and predicting no change gives 0.44. That supports a large change's direction, and not its size. The other quantities are unchecked. No measured shift was compared for Tl. Measured with Y alone, in other stacks: −0.14 V for 0.1 nm of its oxide, and −0.22 V for 0.7 nm (Zheng et al., IEEE Transactions on Electron Devices, 2022).", "limits": "There is no silicon channel, gate metal or fixed charge, and the layer was put at the interface by hand. The potentials have no explicit long-range electrostatics. PET-MAD's energies favour large dipoles more than r²SCAN's do, so it probably exaggerates differences between layers. The slab's free faces can set its gap. The melt's height is fixed by an assumed volume for each oxide, which the added thickness mostly repeats.", "note": "This is one small glass. Its step scatters from glass to glass by 0.6 to 1.2 V, depending on the layer, so only the mean of many is a prediction. A state's shares are as the DFT code divides it among the atoms, and another division would give other shares.", "zero_of_the_shifts": "The blank only adds HfO₂ to HfO₂, which should shift nothing, yet its vacuum step lies 0.26 ± 0.05 V from that of the stack with no layer, for an unknown cause. So the zero of these shifts is unsure by about that much, and those from the blank were mostly more negative than the measured ones.", "threshold_shift_of_all_cells_V": {"mean": -0.614, "standard_error": 0.071, "cells": 126, "mean_from_the_stack_with_no_layer": -0.345}, "r2SCAN": {"vacuum_step_hafnia_less_silica_eV": -0.977, "slab_gap_eV": 3.807, "highest_filled_state_shares": {"O": 0.58, "Si": 0.0, "Hf": 0.01, "Y": 0.03, "Tl": 0.37}, "lowest_empty_state_shares": {"O": 0.4, "Si": 0.0, "Hf": 0.6, "Y": 0.0, "Tl": 0.0}, "threshold_shift_V": -0.374, "largest_force_left_eV_per_angstrom": 0.086, "dopants": {"Tl": {"effective_coordination_number": 2.83, "oxygen_bond_angstrom": 2.54, "share_of_its_oxygens_on_Si": 0.33, "share_of_its_oxygens_on_Hf": 0.5}, "Y": {"effective_coordination_number": 5.2, "oxygen_bond_angstrom": 2.242, "share_of_its_oxygens_on_Si": 0.36, "share_of_its_oxygens_on_Hf": 0.55}}, "Si_O_Si_bridges": 44, "oxygens_on_one_Si": 8, "O_O_bonds": 0}, "structure_from_the_learned_potentials": {"cell_angstrom": [10.5, 10.5, 29.0], "elements": "O O O O Si O O Si O Si O Si O O O O O Si Si O O Si Si Si O Si O O O Si O O O Si Si O O O Si O Si O O Si O Si O O Si O O O O O Si O O O O O O Si O Si Si O O O Si O O Si O O Hf O O O O O Hf O Hf Hf O O O Hf Hf O Hf Hf O O Hf Hf O O O O O O O O O Hf O O Hf Hf O O O O O O O Hf O O O Hf Hf Hf O Hf Hf O O O Hf O O O Hf O O O Hf O Hf O Hf O O O O Y O Y O Tl O Y Tl Y O Y Y O O O", "tags": "111010101100111010101010011111110101000001110000000000011001110011110001112212122212112122222111111122121221212212112121112111222212211221112122111111111111111111", "positions_angstrom": [[2.732, 5.488, 11.583], [7.935, 8.499, 9.652], [1.973, 6.045, 17.791], [5.884, 2.443, 5.601], [2.537, 1.614, 11.767], [0.564, 1.267, 5.516], [8.97, 3.626, 17.631], [8.22, 1.629, 8.401], [8.655, 6.111, 9.668], [3.926, 5.193, 10.51], [4.979, 0.571, 7.367], [3.121, 4.092, 7.784], [7.333, 10.209, 11.548], [0.624, 9.433, 9.467], [1.146, 7.177, 12.972], [8.508, 2.124, 5.362], [9.665, 10.126, 11.287], [9.2, 8.319, 5.979], [1.597, 8.233, 9.115], [8.0, 7.351, 5.373], [5.441, 1.148, 9.782], [5.835, 0.018, 8.62], [8.418, 9.06, 11.084], [1.862, 1.843, 8.879], [3.276, 1.653, 5.733], [4.442, 7.796, 9.159], [8.376, 1.812, 9.986], [3.183, 4.966, 9.104], [10.387, 5.466, 11.58], [1.293, 6.333, 11.614], [7.864, 5.326, 12.196], [1.191, 7.01, 10.092], [7.012, 6.582, 7.65], [8.904, 6.102, 11.298], [3.934, 6.487, 6.271], [3.107, 8.595, 9.578], [9.583, 1.3, 7.598], [5.411, 6.386, 5.577], [4.66, 1.943, 6.551], [0.157, 7.94, 5.329], [6.974, 6.236, 6.048], [1.773, 0.148, 11.612], [2.855, 2.098, 10.151], [9.107, 4.143, 16.039], [1.915, 0.639, 7.787], [9.534, 1.0, 5.995], [1.792, 3.168, 7.916], [2.84, 7.321, 5.412], [8.152, 7.243, 8.61], [7.395, 0.229, 8.213], [2.162, 9.77, 5.526], [4.149, 7.168, 7.713], [7.429, 4.682, 5.73], [3.195, 5.057, 6.496], [1.643, 8.293, 5.909], [6.594, 2.218, 11.766], [4.793, 6.591, 10.228], [9.048, 9.944, 5.728], [7.467, 2.858, 7.643], [8.801, 7.698, 11.906], [4.827, 3.848, 10.813], [7.931, 1.267, 11.465], [4.41, 3.12, 7.64], [1.981, 0.748, 6.142], [5.143, 2.221, 10.988], [0.532, 1.494, 9.789], [5.528, 8.99, 9.007], [1.721, 2.386, 12.884], [7.337, 3.072, 6.035], [9.196, 7.953, 7.582], [1.437, 8.235, 7.506], [0.528, 0.065, 10.561], [9.228, 6.256, 17.922], [0.299, 3.369, 19.864], [2.247, 0.542, 23.243], [0.494, 6.941, 23.667], [5.795, 3.379, 14.301], [2.25, 9.789, 21.658], [7.56, 0.63, 19.709], [5.748, 9.796, 21.655], [9.246, 0.543, 23.241], [5.747, 7.269, 21.856], [9.329, 10.121, 19.618], [5.747, 0.546, 23.239], [5.844, 8.667, 17.946], [0.544, 0.656, 19.783], [5.747, 2.019, 21.849], [0.475, 7.414, 18.098], [7.498, 8.383, 22.139], [7.498, 4.501, 23.612], [5.746, 5.796, 23.244], [0.498, 3.128, 22.141], [3.998, 4.5, 23.615], [7.9, 5.127, 15.475], [7.513, 7.401, 18.156], [0.671, 2.066, 18.219], [5.92, 3.476, 17.924], [4.071, 3.39, 19.967], [4.014, 5.934, 19.52], [0.386, 7.71, 16.093], [0.497, 4.498, 23.612], [9.248, 7.264, 21.846], [2.526, 0.998, 18.337], [7.5, 6.943, 23.666], [7.531, 8.596, 19.965], [7.498, 3.133, 22.138], [2.247, 7.262, 21.853], [7.2, 0.856, 16.543], [3.996, 8.381, 22.143], [9.218, 4.826, 19.492], [7.497, 9.751, 23.614], [0.496, 9.748, 23.609], [7.55, 3.389, 19.947], [2.247, 2.012, 21.851], [2.174, 3.568, 18.173], [4.007, 9.011, 19.996], [3.995, 6.941, 23.671], [5.822, 4.836, 19.511], [9.248, 2.015, 21.851], [7.925, 8.111, 16.025], [0.441, 5.962, 19.788], [3.989, 2.415, 18.155], [3.996, 3.132, 22.14], [2.2, 4.971, 19.592], [9.253, 8.893, 18.033], [2.168, 9.86, 19.528], [2.246, 5.792, 23.244], [5.746, 4.547, 21.657], [3.996, 1.692, 23.667], [3.998, 9.75, 23.616], [7.398, 1.976, 18.214], [7.496, 1.693, 23.664], [9.244, 9.792, 21.656], [3.887, 3.123, 16.303], [5.854, 9.84, 19.537], [9.248, 4.541, 21.655], [0.497, 1.69, 23.67], [2.183, 8.657, 17.972], [8.634, 9.995, 16.351], [9.821, 10.262, 14.876], [9.247, 5.794, 23.238], [7.502, 5.963, 19.771], [0.498, 8.378, 22.138], [2.249, 4.54, 21.659], [8.944, 2.869, 15.06], [0.483, 8.629, 19.966], [9.373, 0.979, 17.915], [2.113, 4.492, 16.127], [0.897, 2.367, 16.228], [0.069, 1.67, 14.242], [5.997, 6.075, 17.756], [4.927, 1.197, 14.776], [3.826, 5.961, 15.889], [9.437, 6.926, 14.862], [2.255, 8.526, 14.599], [7.617, 3.576, 13.384], [10.444, 4.984, 15.621], [3.984, 7.254, 17.696], [5.567, 4.658, 15.961], [8.899, 1.824, 12.613], [5.379, 1.024, 18.568], [4.137, 1.552, 12.107]]}, "structure_after_r2SCAN": {"cell_angstrom": [10.5, 10.5, 29.0], "elements": "O O O O Si O O Si O Si O Si O O O O O Si Si O O Si Si Si O Si O O O Si O O O Si Si O O O Si O Si O O Si O Si O O Si O O O O O Si O O O O O O Si O Si Si O O O Si O O Si O O Hf O O O O O Hf O Hf Hf O O O Hf Hf O Hf Hf O O Hf Hf O O O O O O O O O Hf O O Hf Hf O O O O O O O Hf O O O Hf Hf Hf O Hf Hf O O O Hf O O O Hf O O O Hf O Hf O Hf O O O O Y O Y O Tl O Y Tl Y O Y Y O O O", "tags": "111010101100111010101010011111110101000001110000000000011001110011110001112212122212112122222111111122121221212212112121112111222212211221112122111111111111111111", "positions_angstrom": [[2.752, 5.53, 11.574], [7.902, 8.47, 9.676], [2.3, 6.502, 17.471], [5.884, 2.443, 5.601], [2.634, 1.666, 11.68], [0.564, 1.267, 5.516], [9.263, 4.054, 17.317], [8.22, 1.629, 8.401], [8.813, 6.134, 9.576], [3.953, 5.188, 10.51], [4.979, 0.571, 7.367], [3.121, 4.092, 7.784], [7.373, 10.209, 11.57], [0.705, 9.456, 9.508], [1.166, 7.305, 12.856], [8.508, 2.124, 5.362], [9.688, 10.113, 11.266], [9.2, 8.319, 5.979], [1.614, 8.225, 9.109], [8.0, 7.351, 5.373], [5.5, 1.157, 9.776], [5.835, 0.018, 8.62], [8.437, 9.058, 11.081], [1.862, 1.843, 8.879], [3.276, 1.653, 5.733], [4.458, 7.781, 9.162], [8.406, 1.804, 9.973], [3.193, 4.954, 9.113], [10.396, 5.483, 11.621], [1.309, 6.361, 11.566], [7.755, 5.349, 11.883], [1.169, 6.97, 10.027], [7.012, 6.582, 7.65], [8.939, 6.115, 11.207], [3.934, 6.487, 6.271], [3.119, 8.551, 9.61], [9.583, 1.3, 7.598], [5.411, 6.386, 5.577], [4.66, 1.943, 6.551], [0.157, 7.94, 5.329], [6.974, 6.236, 6.048], [1.787, 0.233, 11.669], [2.936, 2.041, 10.067], [9.386, 4.539, 15.724], [1.915, 0.639, 7.787], [9.534, 1.0, 5.995], [1.792, 3.168, 7.916], [2.84, 7.321, 5.412], [8.152, 7.243, 8.61], [7.395, 0.229, 8.213], [2.162, 9.77, 5.526], [4.149, 7.168, 7.713], [7.429, 4.682, 5.73], [3.195, 5.057, 6.496], [1.643, 8.293, 5.909], [6.668, 2.221, 11.761], [4.832, 6.573, 10.213], [9.048, 9.944, 5.728], [7.467, 2.858, 7.643], [8.866, 7.696, 11.892], [4.844, 3.838, 10.814], [7.998, 1.263, 11.463], [4.41, 3.12, 7.64], [1.981, 0.748, 6.142], [5.229, 2.226, 10.986], [0.553, 1.514, 9.813], [5.521, 8.993, 9.001], [1.868, 2.645, 12.639], [7.337, 3.072, 6.035], [9.196, 7.953, 7.582], [1.437, 8.235, 7.506], [0.564, 0.09, 10.594], [9.53, 6.679, 17.578], [0.589, 3.812, 19.537], [2.546, 1.002, 22.884], [0.794, 7.4, 23.308], [6.014, 3.62, 14.121], [2.55, 10.248, 21.3], [7.847, 1.068, 19.359], [6.047, 10.256, 21.296], [9.546, 1.003, 22.882], [6.047, 7.729, 21.497], [9.616, 10.555, 19.258], [6.046, 1.005, 22.88], [6.172, 9.13, 17.576], [0.834, 1.087, 19.434], [6.046, 2.479, 21.49], [0.777, 7.845, 17.76], [7.798, 8.842, 21.78], [7.797, 4.96, 23.253], [6.046, 6.255, 22.885], [0.798, 3.588, 21.782], [4.298, 4.959, 23.256], [8.169, 5.476, 15.128], [7.81, 7.82, 17.803], [0.96, 2.499, 17.91], [6.212, 3.924, 17.565], [4.368, 3.848, 19.617], [4.327, 6.385, 19.173], [0.727, 8.042, 15.756], [0.797, 4.958, 23.253], [9.547, 7.724, 21.487], [2.835, 1.454, 18.027], [7.8, 7.402, 23.307], [7.836, 9.042, 19.604], [7.798, 3.592, 21.779], [2.547, 7.721, 21.494], [7.462, 1.291, 16.189], [4.296, 8.84, 21.784], [9.517, 5.27, 19.15], [7.797, 10.21, 23.255], [0.795, 10.208, 23.25], [7.837, 3.832, 19.597], [2.547, 2.471, 21.492], [2.44, 4.016, 17.846], [4.306, 9.439, 19.62], [4.295, 7.401, 23.312], [6.126, 5.279, 19.155], [9.548, 2.474, 21.492], [8.215, 8.485, 15.689], [0.741, 6.408, 19.442], [4.272, 2.878, 17.823], [4.296, 3.591, 21.782], [2.508, 5.425, 19.248], [9.559, 9.309, 17.675], [2.466, 10.3, 19.168], [2.546, 6.251, 22.885], [6.046, 5.007, 21.298], [4.296, 2.151, 23.308], [4.298, 10.209, 23.257], [7.677, 2.406, 17.868], [7.796, 2.152, 23.305], [9.544, 10.252, 21.297], [4.14, 3.635, 16.002], [6.153, 10.286, 19.178], [9.548, 5.001, 21.296], [0.797, 2.149, 23.311], [2.47, 9.12, 17.598], [8.86, 10.371, 16.028], [10.154, 10.546, 14.652], [9.546, 6.254, 22.879], [7.798, 6.406, 19.421], [0.798, 8.837, 21.779], [2.549, 5.0, 21.3], [9.244, 3.212, 14.818], [0.785, 9.074, 19.609], [9.643, 1.409, 17.576], [2.394, 4.976, 15.798], [1.217, 2.752, 15.932], [0.342, 1.974, 14.067], [6.282, 6.518, 17.403], [5.13, 1.509, 14.736], [4.103, 6.454, 15.527], [9.766, 7.292, 14.507], [2.536, 8.807, 14.291], [7.812, 3.701, 13.199], [10.722, 5.357, 15.299], [4.29, 7.721, 17.363], [5.832, 5.123, 15.603], [9.012, 1.854, 12.542], [5.664, 1.478, 18.23], [4.211, 1.521, 12.063]]}, "run_times": ["melt and quench of 2 cells with the learned potential PET-MAD, 64 runs (162 atoms): 1,993 to 5,493 s each on 4 vCPUs (AMD EPYC, Intel Xeon).", "r²SCAN relaxation, 126 runs (162 atoms): 98 to 1,571 s each on 16 vCPUs (AMD EPYC, Intel Xeon).", "HSE06 single point, 3 runs (162 atoms): 834 to 1,563 s each on 16 vCPUs (Intel Xeon)."]}